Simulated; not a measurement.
{"formula": "Rb3Ti2Br9", "space_group": "Cmc2_1", "property": "a calculation that gave no result", "of": {"calculation": "the electrons' response", "settings": {"functional": "hse06"}}, "method": {"name": "the electrons' response in HSE06, for the crystal as relaxed in r²SCAN+U+rVV10 (U = 1.4 eV on Ti)", "program": "dft"}, "notes": ["The remaining notes are on the crystal's structure and ground state.", "In our tests on five chlorides and bromides, the gap in r²SCAN with a U was up to 1.5 eV too narrow.", "r²SCAN+U+rVV10 can choose the wrong magnetic order, or give one to a crystal that really has none.", "A U can give moments to a compound with one d electron that really has none, as it does the metal SrVO₃, and VO₂, whose ions really pair.", "With a U, an order of the d orbitals can distort a crystal far more than it really does."], "caution": "The crystal's structure or ground state is in some doubt; see the notes after the results.", "structure": {"cell": {"a": 7.363, "b": 12.902, "c": 18.626}, "sites": [["Rb", "4a", 0, 0.0068, 0], ["Rb", "4a", 0, 0.3241, 0.3219], ["Rb", "4a", 0, 0.338, 0.6792], ["Ti", "4a", 0, 0.3366, 0.094], ["Ti", "4a", 0, 0.3431, 0.9086], ["Br", "4a", 0, 0.1679, 0.1633], ["Br", "4a", 0, 0.1779, 0.836], ["Br", "4a", 0, 0.4992, 0.5047], ["Br", "8b", 0.2412, 0.2579, 0.9995], ["Br", "8b", 0.2465, 0.0869, 0.6641], ["Br", "8b", 0.2477, 0.4268, 0.8377]], "relaxed_in": "r²SCAN+U+rVV10 (U = 1.4 eV on Ti)", "starting_structure": "a calculated one from the Materials Cloud three-dimensional crystals database, as copied in the data set Massive Atomic Diversity"}, "ground_state": {"method": "r²SCAN+U+rVV10", "program": "dft", "energy_above_hull_meV_per_atom": 0, "magnetic_order": "ferromagnetic", "kind_of_order_is_decided_in_this_method": false}, "notes_on_the_results": {"notes": ["It was stopped before it finished.", "The remaining notes are on the crystal's structure and ground state.", "The crystal's relaxation began in space group P6_3/mmc with 28 atoms in the primitive cell, and didn't keep that symmetry.", "The magnetic order is undecided, since the lowest states are too close to rank with confidence.", "The gap depends on the order: in r²SCAN+U+rVV10 and on the same k-points, another state, with opposed spins and no net moment, has a gap that is 0.07 eV wider."]}, "run_times": {"this_calculation": ["HSE06 single point (28 atoms, 12 k-points, spin-polarised): 26 min on 16 vCPUs (AMD EPYC).", "HSE06 DFPT permittivity and Born charges with their ground state, unfinished (28 atoms, 12 k-points, spin-polarised): 10 h on 32 vCPUs (AMD EPYC).", "Together these used 327 vCPU-hours."]}}